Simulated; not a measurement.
{"formula": "NaZr2TiF11", "space_group": "C2/m", "property": "infrared spectrum", "method": {"name": "r²SCAN+U (U = 1.4 eV on Ti), from the harmonic vibrations at Γ and the Born charges, with those charges from Berry phases, and with the electronic permittivity in HSE06", "program": "dft", "known_error": "In our tests of r²SCAN on 200 measured infrared and Raman lines of 41 crystals, half of the frequencies were within 1.6% and nine in ten within 7%, soft ones worst, but no intensity was compared with a measurement; none of those tests was on a magnet."}, "notes": ["In our tests HSE06's electronic permittivity was 5% below the measured one in MnO, and 7 to 25% below PBEsol+U's in four oxides.", "By symmetry, the optical modes are 10Ag + 8Bg, seen in Raman spectra alone; and 9Au + 15Bu, seen in infrared spectra alone.", "Only a few kinds of bond are examined in naming a mode's motion, so it may also stretch others.", "The lines are at their harmonic, transverse frequencies, and a negative one is imaginary. Stability away from Γ wasn't calculated. Intensities are areas, averaged over directions and for a mole of the formula as it's written. A relative one has the largest as 100, and is null where symmetry forbids the line. Brackets give the direction of the field that is absorbed. Only the main shares of the kinetic energy are given.", "The remaining notes are on the crystal's structure and ground state.", "In our tests on five chlorides and bromides, the gap in r²SCAN with a U was up to 1.5 eV too narrow. We have tested no fluoride, whose gap may be several eV too narrow.", "r²SCAN+U can choose the wrong magnetic order, or give one to a crystal that really has none."], "caution": "Some of these results are doubtful; see the notes after them.", "structure": {"cell": {"a": 9.239, "b": 6.81, "c": 7.855, "beta": 116.3}, "sites": [["Na", "2a", 0, 0, 0], ["Zr", "4i", 0.4984, 0, 0.7679], ["Ti", "2c", 0, 0, 0.5], ["F", "2d", 0, 0.5, 0.5], ["F", "4g", 0, 0.3304, 0], ["F", "4i", 0.2531, 0, 0.6478], ["F", "4i", 0.2652, 0, 0.1075], ["F", "8j", 0.0122, 0.2087, 0.3037]], "relaxed_in": "r²SCAN+U (U = 1.4 eV on Ti)", "starting_structure": "a calculated one from the Materials Project"}, "values": {"infrared_active_lines": 24, "strongest_line_cm-1": null, "as_calculated_for_the_unstable_structure": {"strongest_line_cm-1": 457, "its_intensity_km_per_mol": 1204, "total_intensity_km_per_mol": 5079, "highest_polar_longitudinal_frequency_cm-1": 666, "lines": [{"frequency_cm-1": -43, "symmetry": "Bu (⊥ b)", "relative_intensity": 3, "raman_active": false, "kinetic_energy": "Na 87%"}, {"frequency_cm-1": 27, "symmetry": "Bg", "relative_intensity": null, "raman_active": true, "kinetic_energy": "F 100%"}, {"frequency_cm-1": 58, "symmetry": "Bu (⊥ b)", "relative_intensity": 3, "raman_active": false, "kinetic_energy": "F 93%"}, {"frequency_cm-1": 82, "symmetry": "Bg", "relative_intensity": null, "raman_active": true, "kinetic_energy": "F 98%"}, {"frequency_cm-1": 86, "symmetry": "Ag", "relative_intensity": null, "raman_active": true, "kinetic_energy": "F 86%"}, {"frequency_cm-1": 87, "symmetry": "Au (∥ b)", "relative_intensity": 0, "raman_active": false, "kinetic_energy": "F 98%"}, {"frequency_cm-1": 115, "symmetry": "Bu (⊥ b)", "relative_intensity": 0, "raman_active": false, "kinetic_energy": "F 98%"}, {"frequency_cm-1": 118, "symmetry": "Au (∥ b)", "relative_intensity": 0, "raman_active": false, "kinetic_energy": "F 94%"}, {"frequency_cm-1": 123, "symmetry": "Bg", "relative_intensity": null, "raman_active": true, "kinetic_energy": "F 81%, Zr 19%"}, {"frequency_cm-1": 133, "symmetry": "Ag", "relative_intensity": null, "raman_active": true, "kinetic_energy": "F 95%"}, {"frequency_cm-1": 139, "symmetry": "Au (∥ b)", "relative_intensity": 19, "raman_active": false, "kinetic_energy": "F 77%"}, {"frequency_cm-1": 152, "symmetry": "Bu (⊥ b)", "relative_intensity": 19, "raman_active": false, "kinetic_energy": "F 78%, Zr 21%"}, {"frequency_cm-1": 165, "symmetry": "Ag", "relative_intensity": null, "raman_active": true, "kinetic_energy": "F 76%, Zr 24%"}, {"frequency_cm-1": 175, "symmetry": "Bg", "relative_intensity": null, "raman_active": true, "kinetic_energy": "F 74%, Zr 26%"}, {"frequency_cm-1": 204, "symmetry": "Au (∥ b)", "relative_intensity": 0, "raman_active": false, "kinetic_energy": "F 84%"}, {"frequency_cm-1": 205, "symmetry": "Bu (⊥ b)", "relative_intensity": 10, "raman_active": false, "kinetic_energy": "F 48%, Ti 26%, Zr 25%"}, {"frequency_cm-1": 211, "symmetry": "Ag", "relative_intensity": null, "raman_active": true, "kinetic_energy": "F 63%, Zr 37%"}, {"frequency_cm-1": 216, "symmetry": "Au (∥ b)", "relative_intensity": 0, "raman_active": false, "kinetic_energy": "Na 43%, Ti 32%, F 24%"}, {"frequency_cm-1": 218, "symmetry": "Bu (⊥ b)", "relative_intensity": 17, "raman_active": false, "kinetic_energy": "F 67%, Na 23%"}, {"frequency_cm-1": 226, "symmetry": "Bu (⊥ b)", "relative_intensity": 6, "raman_active": false, "kinetic_energy": "F 86%"}, {"frequency_cm-1": 231, "symmetry": "Bg", "relative_intensity": null, "raman_active": true, "kinetic_energy": "F 80%, Zr 20%"}, {"frequency_cm-1": 243, "symmetry": "Bg", "relative_intensity": null, "raman_active": true, "kinetic_energy": "F 90%"}, {"frequency_cm-1": 244, "symmetry": "Bu (⊥ b)", "relative_intensity": 0, "raman_active": false, "kinetic_energy": "Na 59%, Ti 22%, F 16%"}, {"frequency_cm-1": 256, "symmetry": "Ag", "relative_intensity": null, "raman_active": true, "kinetic_energy": "F 82%, Zr 18%"}, {"frequency_cm-1": 294, "symmetry": "Au (∥ b)", "relative_intensity": 4, "raman_active": false, "kinetic_energy": "Ti 31%, F 28%, Na 27%"}, {"frequency_cm-1": 299, "symmetry": "Bu (⊥ b)", "relative_intensity": 1, "raman_active": false, "kinetic_energy": "Ti 49%, Zr 25%"}, {"frequency_cm-1": 322, "symmetry": "Ag", "relative_intensity": null, "raman_active": true, "kinetic_energy": "Zr 71%, F 29%"}, {"frequency_cm-1": 328, "symmetry": "Bu (⊥ b)", "relative_intensity": 31, "raman_active": false, "kinetic_energy": "Ti 54%, F 43%"}, {"frequency_cm-1": 337, "symmetry": "Au (∥ b)", "relative_intensity": 4, "raman_active": false, "kinetic_energy": "F 96%"}, {"frequency_cm-1": 376, "symmetry": "Bg", "relative_intensity": null, "raman_active": true, "kinetic_energy": "F 84%, Zr 16%", "motion": "stretches Zr–F"}, {"frequency_cm-1": 395, "symmetry": "Au (∥ b)", "relative_intensity": 4, "raman_active": false, "kinetic_energy": "F 75%, Zr 17%"}, {"frequency_cm-1": 402, "symmetry": "Bu (⊥ b)", "relative_intensity": 50, "raman_active": false, "kinetic_energy": "F 93%", "motion": "stretches Zr–F"}, {"frequency_cm-1": 433, "symmetry": "Bg", "relative_intensity": null, "raman_active": true, "kinetic_energy": "F 93%", "motion": "stretches Zr–F"}, {"frequency_cm-1": 456, "symmetry": "Bu (⊥ b)", "relative_intensity": 16, "raman_active": false, "kinetic_energy": "F 94%", "motion": "stretches Zr–F"}, {"frequency_cm-1": 457, "symmetry": "Au (∥ b)", "relative_intensity": 100, "raman_active": false, "kinetic_energy": "F 79%, Zr 20%", "motion": "stretches Zr–F"}, {"frequency_cm-1": 473, "symmetry": "Ag", "relative_intensity": null, "raman_active": true, "kinetic_energy": "F 98%", "motion": "stretches Zr–F"}, {"frequency_cm-1": 496, "symmetry": "Bu (⊥ b)", "relative_intensity": 54, "raman_active": false, "kinetic_energy": "F 91%", "motion": "stretches Zr–F"}, {"frequency_cm-1": 511, "symmetry": "Ag", "relative_intensity": null, "raman_active": true, "kinetic_energy": "F 93%", "motion": "stretches Zr–F"}, {"frequency_cm-1": 545, "symmetry": "Bu (⊥ b)", "relative_intensity": 64, "raman_active": false, "kinetic_energy": "F 83%, Zr 16%", "motion": "stretches Zr–F"}, {"frequency_cm-1": 554, "symmetry": "Ag", "relative_intensity": null, "raman_active": true, "kinetic_energy": "F 90%", "motion": "stretches Zr–F"}, {"frequency_cm-1": 590, "symmetry": "Ag", "relative_intensity": null, "raman_active": true, "kinetic_energy": "F 89%", "motion": "stretches Zr–F"}, {"frequency_cm-1": 608, "symmetry": "Bu (⊥ b)", "relative_intensity": 15, "raman_active": false, "kinetic_energy": "F 95%", "motion": "stretches Zr–F"}]}}, "ground_state": {"method": "r²SCAN+U", "program": "dft", "energy_above_hull_meV_per_atom": 12, "magnetic_order": "ferromagnetic", "kind_of_order_is_decided_in_this_method": false}, "notes_on_the_results": {"notes": ["No line or strength counts as a value, since the structure is unstable.", "The Born charges, as means over directions and each element's atoms, are 1.20 for Na, 4.73 for Zr, 2.10 for Ti and −1.16 for F. A line's dipole needn't follow from the mean Born charges, since their principal values run from −2.60 to −0.50 for F.", "An imaginary frequency means that in r²SCAN+U the crystal would distort along that vibration. Moving the atoms along the vibration at 43i cm⁻¹ would lower the space group to Cm.", "The remaining notes are on the crystal's structure and ground state.", "The magnetic order is undecided, since the lowest states are too close to rank with confidence.", "The gap depends on the order: in r²SCAN+U and on the same k-points, another state, with opposed spins and no net moment, has a gap that is 0.08 eV wider."]}, "run_times": {"this_property": ["r²SCAN+U finite-difference Γ-point phonons with their ground state (15 atoms, 120 k-points, spin-polarised): 22 min on 16 vCPUs (AMD EPYC).", "r²SCAN+U single point with Berry-phase polarisation, 28 runs (15 atoms, 245 k-points, spin-polarised): 18 to 76 s each on 16 vCPUs (AMD EPYC), summing to 22 min.", "HSE06 single point (15 atoms, 45 k-points, spin-polarised): 3.0 min on 16 vCPUs (AMD EPYC).", "HSE06 DFPT permittivity and Born charges with their ground state (15 atoms, 45 k-points, further k-points of its own for the field's response, spin-polarised): 5.2 min on 32 vCPUs (AMD EPYC).", "Together these used 15 vCPU-hours."]}}